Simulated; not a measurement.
{"formula": "Cs2Np2VSe6", "space_group": "C2/m", "property": "Bader charges", "method": {"name": "r²SCAN+rVV10, with Bader's analysis of the density", "program": "our DFT code", "known_error": "In our tests on over 100 crystals, our DFT code's and VASP's mean charges of an element differed by 0.01 e in the median, and by about 0.3 e at most, in perchlorates, where our DFT code's match a calculation with all the electrons."}, "notes": ["A Bader charge is not an oxidation state: in a salt it's usually smaller, and in an alloy it also counts how the atoms share the space.", "Our own script averages the atoms' charges, and gives any maximum of the density on a bond between two like atoms of a non-metal or metalloid to those atoms.", "The values leave out spin–orbit coupling.", "The remaining notes are on the crystal's structure and ground state.", "A partly filled 5f shell has several states in r²SCAN, and a calculation can end in one that is up to 0.1 eV per atom above the lowest, with another gap and another ranking of the magnetic orders.", "The ground state's moments on neptunium are the spins alone, without the orbital moments that spin–orbit coupling brings. The real moments on neptunium, and their order, may be quite different, or they may vanish.", "r²SCAN puts the filled 5f levels of neptunium too high and the empty ones too low, so the real gap may be much wider than r²SCAN's.", "r²SCAN+rVV10 can choose the wrong magnetic order, or give one to a crystal that really has none."], "caution": "The crystal's structure or ground state is in some doubt; see the notes after the results.", "values": {"mean_charges_e": {"Cs": 0.8, "Np": 1.88, "V": 1.31, "Se": -1.11}, "mean_basin_volumes_Å3": {"Cs": 37.9, "Np": 20.4, "V": 12.4, "Se": 35.5}}, "structure": {"cell": {"a": 7.016, "b": 12.035, "c": 8.832, "beta": 105.71}, "sites": [["Cs", "4g", 0, 0.1693, 0], ["Np", "4h", 0, 0.3326, 0.5], ["V", "2c", 0, 0, 0.5], ["Se", "4i", 0.2558, 0, 0.3208], ["Se", "8j", 0.2221, 0.1577, 0.6812]], "relaxed_in": "r²SCAN+rVV10", "starting_structure": "a calculated one from the Alexandria database"}, "ground_state": {"method": "r²SCAN+rVV10", "program": "our DFT code", "energy_above_hull_meV_per_atom": 39, "magnetic_order": "ferromagnetic", "kind_of_order_is_decided_in_this_method": false}, "notes_on_the_results": {"notes": ["The basins leave out 5% of the cell, where the density is under 0.001 electrons per bohr³.", "The remaining notes are on the crystal's structure and ground state.", "The magnetic order is undecided, since the lowest states are too close to rank with confidence."]}, "run_times": {"this_property": ["Our DFT code, r²SCAN+rVV10 single point with Bader charges (11 atoms, 108 k-points, spin-polarised): 78 s on 16 vCPUs (Intel Xeon)."]}}